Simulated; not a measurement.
{"formula": "BaAsF5", "space_group": "Pbcm", "property": "lattice thermal conductivity", "of": {"temperature_K": 600}, "method": {"name": "the phonons' Boltzmann equation with three-phonon, four-phonon and isotope scattering, and wave-like tunnelling between branches, on forces from r²SCAN", "program": "The DFT code, phono3py 4.13 and FourPhonon 1.3, with our own scripts for the force constants", "known_error": "In our tests near 300 K, some in PBEsol, crystals that were too anharmonic for this method or had imaginary modes came out at 0.3 to 4 times the measured value."}, "notes": ["The crystal is taken as perfectly ordered, and any mixing of its elements on one kind of site, as in a solid solution, would usually lower the conductivity, and greatly if their masses differ widely.", "An element's sites are numbered in the order in which the structure lists them.", "Wavevectors q are in the reciprocal axes of the conventional cell.", "The remaining notes are on the crystal's structure and ground state.", "The gap of a halide in r²SCAN is typically 25 to 35% too narrow, by our tests."], "caution": "Some of these results are doubtful; see the notes after them.", "values": {"conductivity_W_per_m_K": null}, "structure": {"cell": {"a": 4.672, "b": 9.219, "c": 11.017}, "sites": [["Ba", "4c", -0.016, 0.25, 0], ["As", "4d", 0.3785, 0.5636, 0.25], ["F", "4d", 0.1123, 0.7053, 0.25], ["F", "8e", 0.1223, 0.011, 0.6214], ["F", "8e", 0.4678, 0.1877, 0.12]], "relaxed_in": "r²SCAN", "starting_structure": "a guess, made by putting other elements into another crystal's structure, and relaxing or resizing it with learned potentials"}, "ground_state": {"method": "r²SCAN", "program": "dft", "energy_above_hull_meV_per_atom": 0, "magnetic_order": "none"}, "notes_on_the_results": {"notes": ["The conductivity isn't settled, since at 600 K the calculated widths of its phonons are on average 30.6% of their frequencies, counting none as over 100%, and we trust this perturbation theory only up to 8%. Without four-phonon scattering, whose calculated rates are unsure once they are so high, the mean width would be 16.8%. The fitted force constants give no imaginary phonon.", "The solution itself came to 0.75 W/(m K), as a mean over directions. That and the figures below may be far off, and count as no values. In our tests, crystals that were too anharmonic mostly came out at 0.4 to 0.9 times their measured conductivities, but CuI at 4 times. The force constants were fitted to the forces in 50 randomly displaced supercells, with Born charges found by perturbation theory with r²SCAN.", "By direction, the solution came to 0.62 W/(m K) along a, 0.62 along b and 1.00 along c.", "The heat capacity is 2.36 MJ/(m³ K). In displacements as large as classical thermal motion's, the cubic forces are 27% of the harmonic ones. The strongest bonds set that figure, which says little of a loosely held atom. Over all the modes, most of which carry little heat, the phonons' widths are on average 30.6% of their frequencies, and would be 16.8% without four-phonon scattering. Four-phonon collisions make 34% of the scattering of those that carry the heat.", "Half of the heat is carried by phonons below 33 cm⁻¹, and nine tenths below 307, in a spectrum that reaches 595 and whose widest gap runs from 481 to 568. Half is carried by free paths of over 1.7 nm, in modes that hold 0.67% of the heat capacity. Half is carried by phonons that are faster than 1.7 km/s, and half by those that live longer than 1.0 ps. These medians follow whichever modes still carry the heat, so more scattering can raise them.", "By frequency, in steps of 50 cm⁻¹ from zero, the shares of the heat are 62, 15, 9, 2, 1, 1, 3 and 3%, with 4% above 400. By branch, counted from the lowest at each wavevector, the first 6 carry 23, 27, 9, 2, 3 and 1%, and the other 78 together 36%.", "These are the 8 modes with the largest shares of the heat on this mesh of 225 wavevectors, each with its number of equivalent wavevectors, its frequency, speed and lifetime, and their joint share: branch 2 at q = (0, 1/5, 0), ×2, 18 cm⁻¹, 2.4 km/s, 7.7 ps, 4.3%; branch 2 at q = (1/9, 0, 0), ×2, 18 cm⁻¹, 2.3 km/s, 6.9 ps, 3.9%; branch 1 at q = (0, 0, 1/5), ×2, 14 cm⁻¹, 2.4 km/s, 9.2 ps, 3.9%; branch 2 at q = (0, 0, 1/5), ×2, 15 cm⁻¹, 2.4 km/s, 8.5 ps, 3.7%; branch 1 at q = (0, 1/5, 1/5), ×4, 18 cm⁻¹, 2.1 km/s, 4.9 ps, 3.5%; branch 2 at q = (1/9, 1/5, 0), ×4, 25 cm⁻¹, 2.3 km/s, 3.4 ps, 3.1%; branch 1 at q = (1/9, 1/5, 1/5), ×8, 23 cm⁻¹, 1.7 km/s, 3.3 ps, 2.9%; branch 2 at q = (0, 1/5, 1/5), ×4, 18 cm⁻¹, 1.8 km/s, 4.5 ps, 2.4%. The modes nearest Γ also stand for the longer waves that the mesh misses, so their shares, and those of the lowest frequencies, depend on the mesh. The four-phonon rates are sampled at random, so the lifetime and share of a mode that is scattered mostly that way can be far off.", "It would be 15% higher without four-phonon scattering, the same with one isotope of each element, and the same by relaxation times. Tunnelling between modes gives 80% of it, or 0.60 W/(m K), which is left out of the shares of the heat above. Our own correction for the longest sound waves, which phono3py's mesh samples poorly, gives 3% of the conductivity. In grains of 100 nm, whose walls scatter every phonon, it is 0.74 W/(m K), or 99% as much. That includes 0.60 W/(m K) of tunnelling, which was calculated again with the walls' scattering added to the modes' widths. Of the heat in those grains, tunnelling aside, half is carried below 35 cm⁻¹ and nine tenths below 314, and the lowest three branches carry 56%. With tunnelling, the conductivity within such a grain is 0.61 W/(m K) along a, 0.61 along b and 0.99 along c. Tunnelling isn't calculated again for the mean values without four-phonon scattering and with one isotope of each element, but is held at 0.60 W/(m K).", "By the fitted force constants, the lowest optical mode at Γ is 35 cm⁻¹, with 46% of its kinetic energy on Ba, 34% on F (23% on F3) and 20% on As; and the lowest mode of the waves that double the cell, at q = (1/2, 0, 1/2), is 21 cm⁻¹, with 55% of its kinetic energy on F (27% on F3 and 27% on F2), 33% on As and 12% on Ba. Under 40 cm⁻¹ the fit can be off by tens of cm⁻¹, and can hide a weak instability. A mode can be low because its atoms are heavy, so these shares needn't show which atom is held most loosely.", "At 600 K its phonons are strongly damped. Heat then also shifts their frequencies, which is left out, and can change the value by a third or more.", "A separate calculation of its harmonic spectrum, by frozen waves, found no imaginary mode at its own wavevectors."]}, "run_times": {"this_property": ["Drawing of randomly displaced supercells: 2 s on 4 vCPUs (AMD EPYC).", "r²SCAN single point, 54 runs: from 6 s (84 atoms, 2 k-points) to 29 s (140 atoms, 4 k-points) on 16 vCPUs (AMD EPYC), summing to 14 min.", "r²SCAN DFPT permittivity and Born charges with their ground state (28 atoms, 24 k-points, further k-points of its own for the field's response): 23 s on 16 vCPUs (AMD EPYC).", "phono3py and FourPhonon, phonon Boltzmann transport with three-phonon scattering and randomly sampled four-phonon processes, after a fit of force constants to given forces (28 atoms, 225 three-phonon q-points): 4.8 min on 16 vCPUs (AMD EPYC).", "Together these used 5.2 vCPU-hours."]}}